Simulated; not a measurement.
{"formula": "Tl2MnCrF6", "space_group": "I4/mmm", "property": "Bader charges", "method": {"name": "r²SCAN+U (U = 1.7 eV on Mn and 1 eV on Cr), with Bader's analysis of the density", "program": "our DFT code", "known_error": "In our tests on over 100 crystals, our DFT code's and VASP's mean charges of an element differed by 0.01 e in the median, and by about 0.3 e at most, in perchlorates, where our DFT code's match a calculation with all the electrons."}, "notes": ["A Bader charge is not an oxidation state: in a salt it's usually smaller, and in an alloy it also counts how the atoms share the space.", "Our own script averages the atoms' charges, and gives any maximum of the density on a bond between two like atoms of a non-metal or metalloid to those atoms.", "The values leave out spin–orbit coupling.", "The remaining notes are on the crystal's structure and ground state.", "In our tests on five chlorides and bromides, the gap in r²SCAN with a U was up to 1.5 eV too narrow. We have tested no fluoride, whose gap may be several eV too narrow.", "With spin–orbit coupling a gap in r²SCAN+U is usually too narrow, so it needn't be nearer the real one than the gap without.", "r²SCAN+U can choose the wrong magnetic order, or give one to a crystal that really has none."], "values": {"mean_charges_e": {"Tl": 0.87, "Mn": 1.66, "Cr": 1.59, "F": -0.83}, "mean_basin_volumes_Å3": {"Tl": 26.0, "Mn": 9.6, "Cr": 10.3, "F": 13.6}}, "structure": {"cell": {"a": 5.837, "c": 9.017}, "sites": [["Tl", "4d", 0, 0.5, 0.25], ["Mn", "2a", 0, 0, 0], ["Cr", "2b", 0, 0, 0.5], ["F", "4e", 0, 0, 0.2301], ["F", "8h", 0.2587, 0.2587, 0]], "relaxed_in": "r²SCAN+U (U = 1.7 eV on Mn and 1 eV on Cr)", "starting_structure": "a calculated one from the Alexandria database"}, "ground_state": {"method": "r²SCAN+U", "program": "our DFT code", "energy_above_hull_meV_per_atom": 25, "magnetic_order": "antiferromagnetic"}, "run_times": {"this_property": ["Our DFT code, r²SCAN+U single point with Bader charges (20 atoms, 128 k-points, spin-polarised): 42 s on 16 vCPUs (Intel Xeon)."]}}